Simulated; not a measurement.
{"formula": "SnO2", "space_group": "P4_2/mnm", "property": "point defect", "of": {"defect": "As on Sn's site"}, "method": {"name": "HSE06 supercell at one k-point, with the atoms relaxed from where r²SCAN left them after a search in PBEsol, and corrected for its size, with r²SCAN's changes of energy in a larger supercell of 144 atoms", "program": "VASP 6.6.1, with our DFT code for the band gap and the permittivities, and pydefect 0.10.1 for the correction", "known_error": "Twenty donors' levels were 0.13 eV from measured ones on average, but the eight deeper than 0.1 eV were 0.3 off and the worst 1.2; those tests had no larger supercell and no relaxation in the hybrid. This method failed a later check on impurities of many sorts, though it would have passed without the cases in Ge. It missed 11 of 52 measured levels, and we allowed at most a fifth. With each missed one put at a band edge, it was off by 17% of the gap on average, and a guess of mid-gap by 24%. That leaves out 54 more, which it hadn't settled or hadn't been run for. Of the 33 in hosts other than Ge it missed 2, and was off by 9%, against that guess's 24%."}, "notes": ["Charges from +1 to −1 were calculated, in a supercell of 72 atoms whose images lie 9.5 Å apart. There, at one mean-value k-point, away from Γ, VASP relaxed eleven defect structures with PBEsol, and then, with r²SCAN, the best at each charge that the defect held. A relaxation stops, often at its first step in the second functional, once it is predicted to gain under 4 meV more in the first or 8 meV in the second, and that gain is counted. One that runs out of steps may have up to 50 meV left. The size correction (after Kumagai and Oba) uses a static permittivity of 9.6 to 11.9 by axis.", "Only the nearest neighbours are listed, so longer bonds may be left out.", "The remaining notes are on the crystal's structure and ground state.", "The gap of an oxide of Zn, Cd, In or tetravalent Sn in r²SCAN is often half the real one."], "caution": "Some of these results are doubtful; see the notes after them.", "values": {"host_band_gap_eV": 2.84, "stable_charges": [1, 0], "transition_levels": [{"charges": "+1/0", "above_valence_band_eV": 2.81, "below_conduction_band_eV": 0.03, "kind": "shallow donor"}]}, "structure": {"cell": {"a": 4.76, "c": 3.201}, "sites": [["Sn", "2a", 0, 0, 0], ["O", "4f", 0.3059, 0.3059, 0]], "relaxed_in": "r²SCAN", "starting_structure": "a measured one from the Crystallography Open Database"}, "ground_state": {"method": "r²SCAN", "program": "our DFT code", "energy_above_hull_meV_per_atom": 0, "magnetic_order": "none"}, "notes_on_the_results": {"notes": ["VASP then relaxed the perfect cell and three of the defect's structures in HSE06, on the same lattice. The perfect cell's atoms hardly moved. The valence-band top is the perfect cell's highest level, moved by r²SCAN's step from its k-point to the true top, and the gap of 2.8 eV is HSE06's by our DFT code. These values leave out spin–orbit coupling, which hardly changes the ground state's gap.", "With r²SCAN, VASP also relaxed the states that are stable or nearly so in a larger supercell, of 144 atoms whose images lie 13.5 Å apart, and corrected them likewise. That changed their energies by +0.01 eV at +1. HSE06 wasn't run in that cell, and its energies at those charges are given the same changes.", "As the Fermi level rises through the gap, the defect's charge goes from +1 to 0. (+1/0) is shallow: no deeper state of its electron was found, and a hydrogen-like model with a calculated band mass of 0.22 free-electron masses binds it by roughly 0.025 eV. No negative state was found to be stable in the gap (though the crossing (+1/−1) lies only 0.27 eV inside the conduction band).", "Counting from the valence-band top, the study from r²SCAN's energies, in the same gap, has (+1/0) shallow, about 0.025 eV from the conduction-band bottom by a hydrogen-like model.", "At a charge of +1, it has 6 O at 1.88 Å, where Sn had 6 O at 2.06 Å.", "The defect's own relaxation in HSE06 gained 0.01 eV at +1, 0.00 eV at 0 and 0.01 eV at −1.", "At a charge of −1 the extra electrons spread widely from each of the search's usual starting structures that settled in PBEsol, whose conduction band lies too low. So four distorted starting structures were relaxed again at a k-point where that band lies 1.65 eV higher. The lowest structure that kept those electrons localised was relaxed in r²SCAN at the usual k-point, and kept them there too.", "A shallow level's depth isn't the hybrid's own, since the model takes its mass and permittivity from the study in r²SCAN. HSE06 often makes so wide a gap too narrow, by a few tenths of an eV or, in the widest, by over 2 eV, so levels may lie further from one edge or both than is given, and one just inside the true gap may be missed.", "The functionals r²SCAN, HSE06 and DD-RSH-CAM agree that this defect can turn positive (a donor level), and that it is stable at a charge of +1 and 0. A level counts here however deep it is, and needn't dope the crystal. The one level that can be compared is (+1/0): r²SCAN, HSE06 and DD-RSH-CAM make it shallow by the same hydrogen-like model, and differ by under 1% of the gap. These results aren't independent: each hybrid starts from r²SCAN's structures and spins and tries no other charge, and r²SCAN takes HSE06's band edges.", "Across a series of dopants on Sn's site in this crystal, r²SCAN, HSE06 and DD-RSH-CAM only partly agree on the trend of the levels that all three give as values. Among 12 dopants, 15 pairs of those levels have the same charges and lie at least 5% of the gap apart in some functional, and all three put 10 of these pairs in the same order. That leaves out any level that one of them doesn't settle, on which they may agree less. On whether a dopant can turn positive, negative, both or neither anywhere in the gap, they agree for 8 of the 12 whose stable charges all three give."]}, "run_times": {"this_property": ["Our DFT code, r²SCAN single point (6 atoms, 175 k-points): 2 s on 4 vCPUs (AMD EPYC).", "Our DFT code, HSE06 single point (6 atoms, 175 k-points): 9 s on 16 vCPUs (AMD EPYC).", "Our DFT code, r²SCAN single point with band energies (6 atoms, 250 k-points, bands at 4 k-points): 5 s on 4 vCPUs (AMD EPYC).", "Our DFT code, r²SCAN DFPT Γ-point phonons, permittivity and Born charges with their ground state (6 atoms, 192 k-points, further k-points of its own for the field's response): 4 s on one H100 GPU.", "pydefect, finite-size charge corrections, 14 runs: 1 to 3 s each on 4 vCPUs (AMD EPYC), summing to 35 s.", "Its runs, timed or not, include those on the perfect crystal, and the semilocal search for the defect's structures."]}}